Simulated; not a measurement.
{"formula": "Cs3Sc3SnS8", "space_group": "R-3m", "property": "effective masses", "method": {"name": "r²SCAN+rVV10 without spin–orbit coupling or phonons, as the bare bands' conductivity masses, averaged over each edge's carriers at 300 K", "program": "The DFT code and BoltzTraP2 26.3.1"}, "notes": ["A carrier's mass is the harmonic mean over directions.", "The distance to the next band is the least at one k-point, among the states within 0.1 eV of the edge.", "Spin–orbit coupling on its heavy atoms can change the masses markedly.", "Spin–orbit coupling splits a degenerate valence top, and can make the holes' density-of-states mass lighter."], "caution": "Some of these results are doubtful; see the notes after them.", "values": {"electron_mass_mₑ": 0.35, "electron_masses_by_direction_mₑ": {"in the ab plane": 0.25, "along c": 1.6}, "electron_density_of_states_mass_mₑ": 0.44, "effective_density_of_conduction_states_at_300_K_per_cm3": 7.3e+18, "conduction_bottom_at": "Γ", "distance_to_the_next_conduction_band_eV": 1.45, "hole_mass_mₑ": 0.9, "hole_masses_by_direction_mₑ": {"in the ab plane": 0.62, "along c": 9.6}, "hole_density_of_states_mass_mₑ": 2.1, "effective_density_of_valence_states_at_300_K_per_cm3": 7.4e+19, "valence_top_at": "Γ", "distance_to_the_next_valence_band_eV": 0.0}, "structure": {"cell": {"a": 7.587, "c": 24.308}, "sites": [["Cs", "9d", 0.5, 0, 0.5], ["Sc", "9e", 0.5, 0, 0], ["Sn", "3a", 0, 0, 0], ["S", "6c", 0, 0, 0.276], ["S", "18h", 0.1657, 0.8343, 0.058]], "relaxed_in": "r²SCAN+rVV10", "starting_structure": "a calculated one from the Alexandria database"}, "ground_state": {"method": "r²SCAN+rVV10", "program": "dft", "energy_above_hull_meV_per_atom": 40, "magnetic_order": "none"}, "notes_on_the_results": {"notes": ["Two bands meet at the valence top, to within 5 meV.", "The gap of these bands, 0.81 eV, is well under HSE06's with spin–orbit coupling, 1.38, so a light band's mass is probably too light.", "The remaining notes are on the crystal's structure and ground state.", "At its size, the gap in r²SCAN+rVV10 is typically 20 to 40% too narrow, by our tests, and can be under half the real one."], "on_the_method": {"known_error": "These bands' gap is far from HSE06's, which our tests don't cover, and a light band's mass can then be off by a factor of two or more."}}, "run_times": {"this_property": ["r²SCAN+rVV10 single point with band energies, 6 runs (15 atoms, 4×4×4 k-mesh): from 7 s (bands at 28 k-points) to 39 s (bands at 320 k-points) on 16 vCPUs (Intel Xeon), summing to 2.0 min.", "BoltzTraP2, band interpolation and Boltzmann transport (15 atoms, 4 bands, 370 irreducible k-points): 9 s on 4 vCPUs (AMD EPYC).", "Together these used 32 vCPU-minutes."]}}